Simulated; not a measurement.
{"formula": "Y3AlO6", "space_group": "Cmc2_1", "property": "dielectric response", "method": {"name": "r²SCAN perturbation theory, at 0 K", "program": "dft", "known_error": "In our tests against measurements, in r²SCAN, electronic permittivities of main-group and closed-shell compounds were typically 4% too high (65 crystals), and static ones under 20 were 4% off (85, mostly measured at room temperature)."}, "notes": ["The indices and the reflectance, at normal incidence, hold well below the gap and above the vibrations, and the polarisability is by Clausius and Mossotti's relation. A single permittivity is a mean over directions, and the single index and the reflectance follow from the mean electronic permittivity. The principal indices are listed lowest first, and the birefringence is their spread.", "Tensors have x along a and y in the plane of a and b, and a Born tensor is that of the atom at its site's listed position, with a row for each direction of the field. An element's sites are numbered in the structure's order.", "The listed frequencies are harmonic, at Γ and transverse, with each degenerate set given once. Stability away from Γ wasn't calculated.", "The static permittivity is for a cell that keeps its shape, so it leaves out any part from a piezoelectric strain.", "The remaining notes are on the crystal's structure and ground state.", "The gap in r²SCAN is typically 20 to 30% too narrow, by our tests."], "caution": "The crystal's structure or ground state is in some doubt; see the notes after the results.", "values": {"static_permittivity": 13.2, "electronic_permittivity": 3.68, "ionic_permittivity": 9.55, "refractive_index": 1.92, "principal_refractive_indices": [1.907, 1.924, 1.928], "birefringence": 0.021, "reflectance_below_the_gap": 0.099, "electronic_polarisability_Å3_per_formula_unit": 14.7, "static_permittivity_tensor": [[13.7, 0, 0], [0, 12.8, 0], [0, 0, 13.1]], "electronic_permittivity_tensor": [[3.7, 0, 0], [0, 3.64, 0], [0, 0, 3.72]], "born_charges_e": [{"site": "Y1", "mean": 3.66, "tensor": [[3.67, 0, 0], [0, 3.56, -0.15], [0, -0.19, 3.74]]}, {"site": "Y2", "mean": 3.73, "tensor": [[3.81, 0.29, 0.12], [0.27, 3.71, -0.03], [0.16, -0.02, 3.68]]}, {"site": "Al", "mean": 2.54, "tensor": [[2.34, 0, 0], [0, 2.47, -0.1], [0, -0.01, 2.79]]}, {"site": "O1", "mean": -2.22, "tensor": [[-2.03, 0, 0], [0, -2.13, 0.03], [0, -0.02, -2.51]]}, {"site": "O2", "mean": -2.16, "tensor": [[-2.18, 0, 0], [0, -2.29, 0.17], [0, 0.21, -2.0]]}, {"site": "O3", "mean": -2.2, "tensor": [[-2.16, 0.19, 0.1], [0.24, -2.38, -0.24], [0.19, -0.24, -2.06]]}, {"site": "O4", "mean": -2.44, "tensor": [[-2.56, -0.07, -0.22], [-0.04, -2.13, -0.16], [-0.15, -0.1, -2.63]]}], "infrared_active_frequencies_cm-1": [133, 144, 145, 150, 173, 180, 183, 186, 209, 219, 238, 245, 257, 261, 281, 293, 305, 309, 329, 330, 349, 353, 362, 365, 365, 400, 401, 403, 429, 432, 447, 484, 507, 541, 546, 580, 627, 669, 673, 680, 687, 706, 733, 757], "permittivity_that_each_adds": [0.09, 0.02, 0.18, 0.2, 0.06, 0.04, 0.83, 0.09, 1.51, 0.13, 0.77, 0.27, 0.0, 0.87, 0.33, 0.25, 0.03, 0.0, 0.59, 0.16, 0.09, 0.16, 0.22, 0.07, 0.26, 0.51, 0.58, 0.45, 0.03, 0.16, 0.0, 0.11, 0.02, 0.0, 0.0, 0.01, 0.0, 0.04, 0.05, 0.15, 0.1, 0.0, 0.11, 0.0], "other_optical_frequencies_cm-1": [100, 157, 168, 193, 227, 259, 310, 365, 374, 416, 462, 596, 718], "highest_polar_longitudinal_frequency_cm-1": 800}, "structure": {"cell": {"a": 8.818, "b": 11.051, "c": 5.355}, "sites": [["Y", "4a", 0, 0.1032, 0], ["Y", "8b", 0.1927, 0.3941, 0.0447], ["Al", "4a", 0, 0.3056, 0.5813], ["O", "4a", 0, 0.2864, 0.2539], ["O", "4a", 0, 0.4548, 0.7065], ["O", "8b", 0.153, 0.238, 0.7453], ["O", "8b", 0.1605, 0.0157, 0.2738]], "relaxed_in": "r²SCAN", "starting_structure": "a calculated one from the Materials Project"}, "ground_state": {"method": "r²SCAN", "program": "dft", "energy_above_hull_meV_per_atom": 15, "magnetic_order": "none"}, "notes_on_the_results": {"notes": ["Of the 9.55 that the ions add to the mean permittivity, 1.51 comes from the vibration at 209 cm⁻¹ (kinetic energy 45% O, 37% Y and 18% Al), 0.87 from that at 261 cm⁻¹ (59% Y, 24% O and 17% Al) and 0.83 from that at 183 cm⁻¹ (66% O and 30% Y). The lowest vibration that adds 0.1 or more is at 145 cm⁻¹ (74% Y and 24% O), and adds 0.18. The polar vibrations' mean frequency, weighted by what each adds and taken over inverse squares, is 251 cm⁻¹.", "The lowest optical vibration's kinetic energy is 83% Y and 11% O, and the highest one's 64% O and 36% Al.", "The remaining notes are on the crystal's structure and ground state.", "Learned potentials relaxed some other structures of this formula and put them higher, and DFT didn't calculate them, so one may still be lower."]}, "run_times": {"this_property": ["r²SCAN DFPT Γ-point phonons, permittivity and Born charges with their ground state (20 atoms, 48 k-points, further k-points of its own for the field's response): 39 s on 16 vCPUs (AMD EPYC)."]}}